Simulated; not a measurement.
{"formula": "NiV2Te4", "space_group": "C2/m", "property": "plasma frequency and Fermi velocity", "method": {"name": "r²SCAN", "program": "The DFT code and BoltzTraP2 26.3.1", "known_error": "In our tests on 28 metals, its plasma frequencies missed the measured ones by 13% in the median and were mostly too high, most of all in the magnets Fe and FeSn, at 1.7 and 2.6 times the measured."}, "notes": ["BoltzTraP2 interpolated the bands from 481 irreducible k-points. The sums over the Fermi surface are at 300 K, without spin–orbit coupling. The plasma frequency is Drude's, unscreened. All electrons are taken to have one mean free path λ, which isn't calculated. Correlations that make electrons heavier are left out.", "These are the figures of the magnetic order that is given, and can change much with that order.", "The remaining notes are on the crystal's structure and ground state.", "r²SCAN can give a metal moments that are too large, or that the real one lacks, and can choose the wrong order."], "caution": "Some of these results are doubtful; see the notes after them.", "values": {"plasma_frequency_eV": 1.02, "rms_fermi_velocity_1e5_m_per_s": 1.84, "resistivity_times_mean_free_path_1e-16_ohm_m2": 92.3, "lowest_plasma_frequency_eV": 0.91, "highest_plasma_frequency_eV": 1.1, "resistivity_times_mean_free_path_along_best_axis_1e-16_ohm_m2": 79.0, "resistivity_times_mean_free_path_along_worst_axis_1e-16_ohm_m2": 112}, "structure": {"cell": {"a": 13.9, "b": 3.936, "c": 6.697, "beta": 117.46}, "sites": [["Ni", "2a", 0, 0, 0], ["V", "4i", 0.2569, 0, 0.2994], ["Te", "4i", 0.108, 0, 0.444], ["Te", "4i", 0.3646, 0, 0.0226]], "relaxed_in": "r²SCAN", "starting_structure": "a calculated one from the Alexandria database"}, "ground_state": {"method": "r²SCAN", "program": "dft", "energy_above_hull_meV_per_atom": 52, "magnetic_order": "antiferromagnetic", "kind_of_order_is_decided_in_this_method": false}, "notes_on_the_results": {"notes": ["The plasma frequency is 1.10 eV at 2° from [10−1], 1.04 along b and 0.91 at 21° from the normal to the ab plane, with a root mean square of 1.02. On their own k-mesh, these sums have 0.27 states per eV and atom at the Fermi level.", "The resistivity times λ is 79.0 × 10⁻¹⁶ Ω m² at 8° from a, 91.7 along b and 112 at 8° from the normal to the ab plane, with a harmonic mean of 92.3.", "In this method it has few carriers, whose number rests on a slight overlap of the bands, so these figures are only rough.", "The remaining notes are on the crystal's structure and ground state.", "The magnetic order is undecided, since the lowest states are too close to rank with confidence.", "In its magnetic order, a distortion shifts atoms by up to 0.03 Å, which is averaged out in the structure that is given."]}, "run_times": {"this_property": ["r²SCAN single point with band energies, 5 runs (14 atoms, 256 k-points, spin-polarised): from 73 s (bands at 72 k-points) to 3.0 min (bands at 481 k-points) on 16 vCPUs (AMD EPYC), summing to 11 min.", "BoltzTraP2, band interpolation and Boltzmann transport, 3 runs (14 atoms, 14 bands): from 3 s (72 irreducible k-points) to 4 s (481 irreducible k-points) on 4 vCPUs (AMD EPYC), summing to 10 s.", "Together these used 3.0 vCPU-hours."]}}